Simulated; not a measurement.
{"formula": "Sr(ClO4)2·9H2O", "space_group": "Cmcm", "property": "relaxed structure and formation energy", "method": {"name": "r²SCAN+rVV10", "program": "dft", "known_error": "On molecular and organic crystals with hydrogen in our tests, none with a Hubbard U, it put 14 formation energies 0.1 eV per atom below their measured enthalpies, and made volumes 5% too small, on average. Its competing phases and elements may have used any of our builds. Put on one zero, their energies agreed within 0.13 meV per atom in nine of ten, but about one magnetic run in fifty ended in another state."}, "notes": ["A learned potential took the relaxation's first steps, and DFT finished it. No distortion of lower symmetry was looked for, except any that an order of spins or orbitals brings, so the crystal may be unstable against one.", "The hull is built from a list of measured and predicted phases of these elements, in the same method. Most of those were relaxed by a learned potential and then loosely by DFT, which in a few left the potential's cell as it was.", "The formation energy leaves out zero-point energy, which matters with so much hydrogen.", "The cohesive energy is relative to free atoms, and not to free molecules.", "A label such as H1 counts that element's sites, in the structure's order.", "Our list of phases has no other structure of this formula, so none was compared.", "In a crystal of molecules, the gap in r²SCAN+rVV10 was typically 35 to 45% narrower than by G₀W₀ in our tests."], "values": {"formation_energy_eV_per_atom": -0.996, "energy_above_hull_meV_per_atom": 16, "cohesive_energy_eV_per_atom": 3.5, "band_gap_eV": 6.15, "gap_is_direct": false, "least_direct_gap_eV": 6.17, "density_g_per_cm3": 2.19, "volume_Å3_per_atom": 8.94, "magnetic_order": "none", "dimensions_of_bonding": 0, "is_polar": false, "nearest_neighbours_Å": {"H–O": 0.97, "Cl–O": 1.44, "Sr–O": 2.6}, "neighbours": {"Sr": "9 O at 2.60 to 2.69 Å", "H1, H3 and H4": "1 O at 0.97 to 0.98 Å, facing 1 O at 1.78 to 1.84 Å (O–H···O 162 to 171°)", "H2": "1 O at 0.98 Å, facing 1 O at 1.74 Å (O–H···O 162°)", "H5": "1 O at 0.97 Å, facing 1 O at 2.18 Å (O–H···O 134°)", "Cl": "4 O (2 at 1.44 and 2 at 1.45 Å)", "O1, O3 and O6": "2 H at 0.97 to 0.98 Å (100 to 105° apart) and 1 Sr at 2.60 to 2.63 Å", "O2": "2 H at 0.97 Å (104° apart)", "O4": "1 Cl at 1.44 Å and 1 Sr at 2.69 Å", "O5 and O7": "1 Cl at 1.44 to 1.45 Å"}, "lowest_mixture_of_other_formulas": [{"formula": "SrCl2·6H2O", "space_group": "P321", "share_of_atoms": 0.553, "formation_energy_eV_per_atom": -1.347, "structure_is_from": "the Materials Project"}, {"formula": "H2O", "space_group": "R-3", "share_of_atoms": 0.237, "formation_energy_eV_per_atom": -1.067, "structure_is_from": "the Materials Project"}, {"formula": "O2", "space_group": "C2/m", "share_of_atoms": 0.21, "formation_energy_eV_per_atom": -0.068, "structure_is_from": "the Materials Project"}], "energy_above_that_mixture_meV_per_atom": 16}, "structure": {"cell": {"a": 18.541, "b": 6.758, "c": 10.845}, "sites": [["Sr", "4c", 0, 0.0588, 0.25], ["H", "8f", 0, 0.46, 0.6806], ["H", "16h", 0.0414, 0.2334, 0.5363], ["H", "16h", 0.1106, 0.3371, 0.1227], ["H", "16h", 0.1389, 0.1409, 0.0672], ["H", "16h", 0.2417, 0.0405, 0.5658], ["Cl", "8g", 0.1723, 0.6912, 0.25], ["O", "4c", 0, 0.447, 0.25], ["O", "8e", 0.2095, 0, 0], ["O", "8f", 0, 0.2325, 0.5931], ["O", "8g", 0.1268, 0.8644, 0.25], ["O", "8g", 0.247, 0.7518, 0.25], ["O", "16h", 0.0947, 0.2072, 0.0951], ["O", "16h", 0.1577, 0.4252, 0.6401]], "relaxed_in": "r²SCAN+rVV10", "before_relaxation": {"source": "a calculated one from the Materials Project", "space_group": "Cmcm", "cell": {"a": 19.262, "b": 6.885, "c": 11.313}, "sites": [["Sr", "4c", 0, 0.0588, 0.25], ["H", "8f", 0, 0.4603, 0.6826], ["H", "16h", 0.0402, 0.2288, 0.5386], ["H", "16h", 0.1082, 0.3325, 0.121], ["H", "16h", 0.1347, 0.1362, 0.0683], ["H", "16h", 0.2355, 0.0472, 0.5623], ["Cl", "8g", 0.1693, 0.6832, 0.25], ["O", "4c", 0, 0.4481, 0.25], ["O", "8e", 0.2045, 0, 0], ["O", "8f", 0, 0.2267, 0.5936], ["O", "8g", 0.1235, 0.8523, 0.25], ["O", "8g", 0.241, 0.7483, 0.25], ["O", "16h", 0.0919, 0.204, 0.0946], ["O", "16h", 0.156, 0.4331, 0.6436]]}}, "notes_on_the_results": {"notes": ["Through its 9 O, Sr shares corners with 2 Cl. Through its 4 O, Cl shares a corner with 1 Sr.", "The strongest bonds, judged by their lengths, form separate SrH₁₄Cl₂O₁₅ and H₂O groups, and the shortest contact between those is H–O at 1.74 Å. That joins two of one kind of part, and not parts of different kinds. Between atoms other than H it is O–O at 2.70 Å.", "The formation energy is relative to fcc Sr (ferromagnetic in r²SCAN+rVV10, unlike the real metal; the moments lower that metal by about 8 meV per Sr atom), H₂ molecules, Cl₂ molecules and O₂ molecules.", "The relaxed crystal is itself among the listed phases, one from the Materials Project, and the Materials Project or the COD lists a sample in its space group.", "No moments survive from a start with parallel spins.", "The band gap is indirect, from a point near k = (0, 0.27, 0) to Γ. At their nearest, the two edges' k-points lie 0.25 Å⁻¹ apart. The least direct gap lies at Γ. Here k is in the reciprocal axes of the conventional cell."]}, "run_times": {"relaxation_and_ground_state": ["The learned potential PET-MAD, first guess at the structure, which DFT may not use (76 atoms): 17 s on 4 vCPUs (AMD EPYC).", "r²SCAN+rVV10 single point (76 atoms, 24 k-points, spin-polarised): 11 s on 16 vCPUs (AMD EPYC).", "r²SCAN+rVV10 relaxation, 2 runs (76 atoms): 32 s (72 k-points, 2 steps) and 41 s (24 k-points, 10 steps) on 16 vCPUs (Intel Xeon).", "r²SCAN+rVV10 single point with band energies, 2 runs (76 atoms, 24 k-points): 20 s (bands at 12 k-points) and 50 s (bands at 36 k-points) on 16 vCPUs (Intel Xeon).", "Together these used 42 vCPU-minutes."]}}